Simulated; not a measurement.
{"formula": "MnCu6Zn2", "space_group": "C2/m", "property": "plasma frequency and Fermi velocity", "method": {"name": "r²SCAN", "program": "The DFT code and BoltzTraP2 26.3.1", "known_error": "In our tests on 28 metals, its plasma frequencies missed the measured ones by 13% in the median and were mostly too high, most of all in the magnets Fe and FeSn, at 1.7 and 2.6 times the measured."}, "notes": ["BoltzTraP2 interpolated the bands from 6132 irreducible k-points. The sums over the Fermi surface are at 300 K, without spin–orbit coupling. The plasma frequency is Drude's, unscreened. All electrons are taken to have one mean free path λ, which isn't calculated. Correlations that make electrons heavier are left out.", "These are the figures of the magnetic order that is given, and can change much with that order.", "The remaining notes are on the crystal's structure and ground state.", "r²SCAN can give a metal moments that are too large, or that the real one lacks, and can choose the wrong order."], "structure": {"cell": {"a": 8.157, "b": 3.633, "c": 7.812, "beta": 107.85}, "sites": [["Mn", "2a", 0, 0, 0], ["Cu", "4i", 0.0052, 0, 0.3385], ["Cu", "4i", 0.3364, 0, 0.4447], ["Cu", "4i", 0.3362, 0, 0.1138], ["Zn", "4i", 0.3246, 0, 0.7686]], "relaxed_in": "r²SCAN", "starting_structure": "a calculated one from the Alexandria database"}, "values": {"plasma_frequency_eV": 5.5, "rms_fermi_velocity_1e5_m_per_s": 6.96, "resistivity_times_mean_free_path_1e-16_ohm_m2": 12.1, "lowest_plasma_frequency_eV": 4.33, "highest_plasma_frequency_eV": 6.47, "resistivity_times_mean_free_path_along_best_axis_1e-16_ohm_m2": 9.41, "resistivity_times_mean_free_path_along_worst_axis_1e-16_ohm_m2": 18.0}, "ground_state": {"method": "r²SCAN", "program": "dft", "energy_above_hull_meV_per_atom": 24, "magnetic_order": "antiferromagnetic"}, "notes_on_the_results": {"notes": ["The plasma frequency is 6.47 eV at 4° from a, 5.48 along b and 4.33 at 4° from the normal to the ab plane, with a root mean square of 5.50. On their own k-mesh, these sums have 0.29 states per eV and atom at the Fermi level.", "The resistivity times λ is 9.41 × 10⁻¹⁶ Ω m² at 6° from a, 11.7 along b and 18.0 at 6° from the normal to the ab plane, with a harmonic mean of 12.1."]}, "run_times": {"this_property": ["r²SCAN single point with band energies, 44 runs (18 atoms, 480 k-points, spin-polarised): from 34 s (bands at 160 k-points) to 2.8 min (bands at 266 k-points) on 16 vCPUs, summing to 64 min.", "BoltzTraP2, band interpolation and Boltzmann transport, 4 runs (18 atoms, 22 bands): from 9 s (111 irreducible k-points) to 36 s (2,018 irreducible k-points) on 4 vCPUs (AMD EPYC), summing to 83 s.", "BoltzTraP2, band interpolation and Boltzmann transport (18 atoms, 22 bands, 6,132 irreducible k-points): 2.0 min on 32 vCPUs (AMD EPYC).", "Together these used 18 vCPU-hours."]}}